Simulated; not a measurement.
{"formula": "ScMgZr2", "space_group": "P4mm", "property": "relaxed structure and formation energy", "method": {"name": "r²SCAN", "program": "dft", "known_error": "On alloys and other crystals with few anions or none in our tests, it missed measured formation enthalpies by 0.05 eV per atom and volumes by 1.5% on average. Its competing phases and elements may have used any of our builds. Put on one zero, their energies agreed within 0.13 meV per atom in nine of ten, but about one magnetic run in fifty ended in another state."}, "notes": ["A learned potential took the relaxation's first steps, and DFT finished it. No distortion of lower symmetry was looked for, except any that an order of spins or orbitals brings, so the crystal may be unstable against one.", "The hull is built from a list of measured and predicted phases of these elements, in the same method. Most of those were relaxed by a learned potential and then loosely by DFT, which in a few left the potential's cell as it was.", "In our tests the cohesive energies of 22 transition metals missed by 0.4 eV per atom on average, and a compound carries its elements' errors in proportion.", "The states at the Fermi level are averaged over about 0.1 eV.", "A label such as Zr1 counts that element's sites, in the structure's order.", "The formation energy is relative to hcp Sc (ferromagnetic in r²SCAN, unlike the real metal; the moments lower that metal by about 40 meV per Sc atom), hcp Mg and ω-Zr (lower in r²SCAN than its usual form).", "Our list of phases has no other structure of this formula, so none was compared."], "values": {"formation_energy_eV_per_atom": 0.008, "energy_above_hull_meV_per_atom": 45, "cohesive_energy_eV_per_atom": 4.27, "band_gap_eV": 0.0, "states_at_fermi_level_per_eV_per_atom": 1.11, "unenhanced_sommerfeld_coefficient_mJ_per_K2_per_mol_of_atoms": 2.61, "density_g_per_cm3": 4.48, "volume_Å3_per_atom": 23.34, "magnetic_order": "none", "dimensions_of_bonding": 3, "is_polar": true, "nearest_neighbours_Å": {"Sc–Zr": 3.17, "Zr–Zr": 3.19, "Mg–Zr": 3.22}, "neighbours": {"Sc": "4 Zr at 3.17 Å, 4 Sc at 3.22 Å and 4 Mg at 3.23 Å [cuboctahedron]", "Mg": "4 Zr at 3.22 Å, 4 Mg at 3.22 Å and 4 Sc at 3.23 Å [cuboctahedron]", "Zr1": "8 Zr (4 at 3.19 and 4 at 3.22 Å) and 4 Mg at 3.22 Å [cuboctahedron]", "Zr2": "4 Sc at 3.17 Å and 8 Zr (4 at 3.19 and 4 at 3.22 Å) [cuboctahedron]"}, "lowest_mixture_of_other_formulas": [{"formula": "ScZr8", "space_group": "P6/mmm", "share_of_atoms": 0.391, "formation_energy_eV_per_atom": -0.02, "structure_is_by_analogy": true}, {"formula": "ScMg2Zr", "space_group": "P4mm", "share_of_atoms": 0.391, "formation_energy_eV_per_atom": -0.057, "structure_is_from": "Alexandria"}, {"formula": "Sc2MgZr", "space_group": "P4/mmm", "share_of_atoms": 0.217, "formation_energy_eV_per_atom": -0.032, "structure_is_from": "OQMD"}], "energy_above_that_mixture_meV_per_atom": 45}, "structure": {"cell": {"a": 3.219, "c": 9.009}, "sites": [["Sc", "1a", 0, 0, 0], ["Mg", "1b", 0.5, 0.5, 0.2545], ["Zr", "1a", 0, 0, 0.5068], ["Zr", "1b", 0.5, 0.5, 0.7543]], "relaxed_in": "r²SCAN", "before_relaxation": {"source": "a calculated one from the Alexandria database", "space_group": "P4mm", "cell": {"a": 3.194, "c": 9.092}, "sites": [["Sc", "1a", 0, 0, 0], ["Mg", "1b", 0.5, 0.5, 0.2559], ["Zr", "1a", 0, 0, 0.5086], ["Zr", "1b", 0.5, 0.5, 0.7563]]}}, "notes_on_the_results": {"notes": ["No lower state came from starting with parallel or opposed spins. The first, coarse run had moments, which died in the relaxation."]}, "run_times": {"relaxation_and_ground_state": ["The learned potential PET-MAD, first guess at the structure, which DFT may not use (4 atoms): 14 s on 4 vCPUs (AMD EPYC).", "r²SCAN single point, 16 runs: from 7 s (4 atoms, 324 k-points, light settings) to 34 s (8 atoms, 200 k-points, spin-polarised, light settings) on 4 vCPUs (AMD EPYC), summing to 4.2 min.", "r²SCAN relaxation, 2 runs (4 atoms, 384 k-points, spin-polarised): 27 s (5 steps) and 41 s (6 steps) on 4 vCPUs (AMD EPYC).", "r²SCAN relaxation (4 atoms, 2,250 k-points, 5 steps): 15 s on 16 vCPUs (AMD EPYC).", "r²SCAN single point with band energies (4 atoms, 432 k-points, bands at 211 k-points): 14 s on 4 vCPUs (AMD EPYC).", "Together these used 27 vCPU-minutes."]}}